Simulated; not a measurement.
{"formula": "PdTe5", "space_group": "P2/m", "property": "electric field gradients and quadrupole couplings", "method": {"name": "r²SCAN+rVV10", "program": "our DFT code", "known_error": "In our tests on 74 crystals, 83 quadrupole couplings of various elements lay typically 10% from the measured ones, and within 25% four times in five, though small ones can be far off."}, "notes": ["The gradients are for atoms at rest. Vzz is the tensor's principal value of largest size. A coupling is the size of eQVzz/h, for the isotope's tabulated quadrupole moment Q (Stone, IAEA, INDC(NDS)-0833, 2021). A site's number counts its element's sites in the structure's order.", "Spin–orbit coupling is left out, which can move the gradients at and beside Te. In our tests it moved some heavy elements' by next to nothing, and Bi's in Bi₂Se₃ by over half.", "The gradient at Pd is what is left of large parts that cancel. In our repeats of gradients over 0.3 × 10²¹ V/m² that passed our other checks, our DFT code's and VASP's sizes differed by over a quarter at 3 of 36 sites of Pd and 12 of 55 of Pt."], "caution": "Some of these results are doubtful; see the notes after them.", "values": {"sites": {"Pd": {"Vzz_1e21_V_per_m2": 0.84, "asymmetry": 0.17, "Vzz_axis": "at 20° to its shortest bond (to Te)", "isotope": "105Pd", "quadrupole_coupling_size_MHz": 13.4, "highest_NQR_line_MHz": 4.01}, "Te1": {"Vzz_1e21_V_per_m2": -59.9, "asymmetry": 0.23}, "Te2": {"Vzz_1e21_V_per_m2": 13.5, "asymmetry": 0.8}, "Te3": {"Vzz_1e21_V_per_m2": 23.9, "asymmetry": 0.39}}}, "structure": {"cell": {"a": 5.151, "b": 4.136, "c": 8.07, "beta": 90.84}, "sites": [["Pd", "1a", 0, 0, 0], ["Te", "1f", 0, 0.5, 0.5], ["Te", "2m", 0.275, 0, 0.2877], ["Te", "2n", 0.2983, 0.5, 0.8784]], "relaxed_in": "r²SCAN+rVV10", "starting_structure": "a calculated one from the Alexandria database"}, "ground_state": {"method": "r²SCAN+rVV10", "program": "our DFT code", "energy_above_hull_meV_per_atom": 29, "magnetic_order": "none"}, "notes_on_the_results": {"notes": ["At Pd, a coarser mesh of k-points changes the gradient by 14%.", "By Löwdin's projections, Pd's d orbitals hold 9.21 electrons, and dxy + dx²−y² − (dxz + dyz)/2 − dz² is +0.06, with z along the axis of Vzz. These counts move charge from anions to cations, so they compare only between sites with like neighbours, and to about 0.03 electron. A positive imbalance makes Vzz more positive, but uneven p orbitals, which aren't counted, often outweigh it.", "At Te1, Te2 and Te3, a coarser mesh of k-points may change the gradient by up to a quarter, or by 0.04 × 10²¹ V/m² where it is small.", "Where the asymmetry is near 1, Vzz's sign and axis say little."]}, "run_times": {"this_property": ["Our DFT code, r²SCAN+rVV10 single point with electric field gradients, 2 runs (6 atoms): 14 s (1,080 k-points) and 19 s (2,240 k-points) on 16 vCPUs (AMD EPYC).", "Our DFT code, r²SCAN+rVV10 single point (6 atoms, 480 k-points): 7 s on 16 vCPUs (AMD EPYC).", "Together these used 11 vCPU-minutes."]}}